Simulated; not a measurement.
{"formula": "La3Rh2Ga4", "space_group": "C2/m", "property": "relaxed structure and formation energy", "method": {"name": "r²SCAN", "program": "dft", "known_error": "On alloys and other crystals with few anions or none in our tests, it missed measured formation enthalpies by 0.05 eV per atom and volumes by 1.5% on average. Its competing phases and elements may have used any of our builds. Put on one zero, their energies agreed within 0.13 meV per atom in nine of ten, but about one magnetic run in fifty ended in another state."}, "notes": ["A learned potential took the relaxation's first steps, and DFT finished it. No distortion of lower symmetry was looked for, except any that an order of spins or orbitals brings, so the crystal may be unstable against one.", "The hull is built from a list of measured and predicted phases of these elements, in the same method. Most of those were relaxed by a learned potential and then loosely by DFT, which in a few left the potential's cell as it was.", "In our tests the cohesive energies of 22 transition metals missed by 0.4 eV per atom on average, and a compound carries its elements' errors in proportion.", "The states at the Fermi level are averaged over about 0.1 eV.", "A label such as La1 counts that element's sites, in the structure's order.", "The formation energy is relative to double hcp La, fcc Rh and α-Ga.", "Our list of phases has no other structure of this formula, so none was compared."], "structure": {"cell": {"a": 10.696, "b": 4.578, "c": 8.422, "beta": 102.31}, "sites": [["La", "2a", 0, 0, 0], ["La", "4i", 0.3879, 0, 0.3002], ["Rh", "4i", 0.3102, 0, 0.6283], ["Ga", "4i", 0.1077, 0, 0.4108], ["Ga", "4i", 0.2827, 0, 0.9163]], "relaxed_in": "r²SCAN", "before_relaxation": {"source": "a calculated one from the Alexandria database", "space_group": "C2/m", "cell": {"a": 10.702, "b": 4.608, "c": 8.461, "beta": 102.84}, "sites": [["La", "2a", 0, 0, 0], ["La", "4i", 0.3842, 0, 0.3003], ["Rh", "4i", 0.3118, 0, 0.6291], ["Ga", "4i", 0.1035, 0, 0.4098], ["Ga", "4i", 0.2843, 0, 0.918]]}}, "values": {"formation_energy_eV_per_atom": -0.79, "energy_above_hull_meV_per_atom": 72, "cohesive_energy_eV_per_atom": 4.57, "band_gap_eV": 0.0, "states_at_fermi_level_per_eV_per_atom": 0.72, "unenhanced_sommerfeld_coefficient_mJ_per_K2_per_mol_of_atoms": 1.69, "density_g_per_cm3": 7.43, "volume_Å3_per_atom": 22.38, "magnetic_order": "none", "dimensions_of_bonding": 3, "is_polar": false, "nearest_neighbours_Å": {"Rh–Ga": 2.5, "La–Rh": 3.05, "La–Ga": 3.19}, "neighbours": {"La1": "8 Ga (4 at 3.23, 2 at 3.25 and 2 at 3.41 Å) and 4 La at 3.79 Å", "La2": "4 Rh (1 at 3.05, 1 at 3.16 and 2 at 3.26 Å), 8 Ga at 3.19 to 3.33 Å and 3 La (1 at 3.69 and 2 at 3.79 Å)", "Rh": "4 Ga (3 at 2.50 and 1 at 2.52 Å), 4 La (1 at 3.05, 1 at 3.16 and 2 at 3.26 Å) and 2 Rh at 3.22 Å", "Ga1": "3 Rh (2 at 2.50 and 1 at 2.52 Å), 1 Ga at 3.01 Å and 6 La at 3.27 to 3.41 Å", "Ga2": "1 Rh at 2.50 Å, 2 Ga at 2.85 Å and 6 La at 3.19 to 3.25 Å"}, "lowest_mixture_of_other_formulas": [{"formula": "LaRhGa", "space_group": "Pnma", "share_of_atoms": 0.667, "formation_energy_eV_per_atom": -0.883, "structure_is_by_analogy": true}, {"formula": "LaGa2", "space_group": "P6/mmm", "share_of_atoms": 0.333, "formation_energy_eV_per_atom": -0.819, "structure_is_from": "the Materials Project"}], "energy_above_that_mixture_meV_per_atom": 72}, "notes_on_the_results": {"notes": ["No lower state came from starting with parallel spins."]}, "run_times": {"relaxation_and_ground_state": ["The learned potential PET-MAD, first guess at the structure, which DFT may not use (9 atoms): 10 s on 4 vCPUs (AMD EPYC).", "r²SCAN single point, 2 runs (9 atoms): 28 s (50 k-points, spin-polarised) and 29 s (180 k-points, light settings) on 4 vCPUs (Intel Xeon).", "r²SCAN single point, 3 runs (9 atoms): from 5 s (480 k-points) to 6 s (180 k-points, spin-polarised, light settings) on 16 vCPUs (AMD EPYC), summing to 17 s.", "r²SCAN relaxation (9 atoms, 200 k-points, 7 steps): 13 s on 16 vCPUs (AMD EPYC).", "r²SCAN single point with band energies (9 atoms, 240 k-points, bands at 314 k-points): 32 s on 16 vCPUs (Intel Xeon).", "Together these used 21 vCPU-minutes."]}}